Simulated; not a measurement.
{"formula": "Na2MoO4", "space_group": "Fd-3m", "property": "band gap", "method": {"name": "HSE06, without phonons or spin–orbit coupling, but for the values that name the coupling", "program": "dft"}, "notes": ["HSE06's band edges were sought on its k-mesh, at points where the ground state's bands lie at or near their edges, and where its own levels pointed to a narrower gap. So a place that symmetry doesn't fix is usually taken from those bands, and is only rough.", "Coordinates of k are in the reciprocal axes of the conventional cell."], "values": {"band_gap_eV": 5.98, "gap_type": "indirect, but nearly direct", "valence_top_at": "Γ", "conduction_bottom_at": "near k = (0.48, 0, 0)", "least_direct_gap_eV": 6.0, "least_direct_gap_at": "Γ", "band_gap_with_spin_orbit_eV": 5.97}, "measured": ["Measured: optical gap 4.57 eV (absorption edge from [F(R)hv]^2 plot, UV-Vis diffuse reflectance)."], "structure": {"origin_choice": 2, "cell": {"a": 9.067}, "sites": [["Na", "16c", 0, 0, 0], ["Mo", "8b", 0.375, 0.375, 0.375], ["O", "32e", 0.2621, 0.2621, 0.2621]], "relaxed_in": "r²SCAN", "starting_structure": "a measured one from the Crystallography Open Database"}, "ground_state": {"method": "r²SCAN", "program": "dft", "energy_above_hull_meV_per_atom": 0, "band_gap_eV": 4.86, "magnetic_order": "none"}, "notes_on_the_results": {"notes": ["The gap with spin–orbit coupling is HSE06's, less the 0.01 eV that the coupling takes from the gap in r²SCAN on this structure."], "on_the_method": {"known_error": "In our tests on 35 oxides of early transition metals to which it gave over 4 eV, HSE06's gap was always wider than the measured one, mostly an edge of absorption, by 1.0 eV on average."}}, "run_times": {"this_property": ["HSE06 single point with band energies (14 atoms, 3×3×3 k-mesh, bands at 4 k-points): 12 s on 16 vCPUs (AMD EPYC).", "r²SCAN+SOC single point with band energies (14 atoms, 4×4×4 k-mesh, with a search for the band edges over many further k-points): 6 s on 16 vCPUs (AMD EPYC).", "Together these used 4.8 vCPU-minutes.", "Of these, the runs added for a study of the band edges with spin–orbit coupling (methods run: r²SCAN+SOC) used 96 vCPU-seconds.", "A calculation may also rest on runs that weren't added for it."]}}